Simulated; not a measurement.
{"formula": "SrAgScS3", "space_group": "P2_1/m", "property": "infrared spectrum", "method": {"name": "r²SCAN, from the harmonic vibrations at Γ and the Born charges", "program": "dft", "known_error": "In our tests of r²SCAN on 200 measured infrared and Raman lines of 41 crystals, half of the frequencies were within 1.6% and nine in ten within 7%, soft ones worst, but no intensity was compared with a measurement."}, "notes": ["By symmetry, the optical modes are 12Ag + 6Bg, seen in Raman spectra alone; and 5Au + 10Bu, seen in infrared spectra alone.", "Only a few kinds of bond are examined in naming a mode's motion, so it may also stretch others.", "The lines are at their harmonic, transverse frequencies. Stability away from Γ wasn't calculated. Intensities are areas, averaged over directions and for a mole of the formula as it's written. A relative one has the largest as 100, and is null where symmetry forbids the line. Brackets give the direction of the field that is absorbed. Only the main shares of the kinetic energy are given.", "The remaining notes are on the crystal's structure and ground state.", "r²SCAN puts Cu's and Ag's filled d levels too high, so such a compound's gap is typically 0.6 to 1.1 eV too narrow, and can close."], "values": {"infrared_active_lines": 15, "strongest_line_cm-1": 168, "its_intensity_km_per_mol": 584, "total_intensity_km_per_mol": 2837, "highest_polar_longitudinal_frequency_cm-1": 346, "lines": [{"frequency_cm-1": 50, "symmetry": "Bu (⊥ b)", "relative_intensity": 0, "raman_active": false, "kinetic_energy": "Ag 49%, Sr 34%"}, {"frequency_cm-1": 56, "symmetry": "Ag", "relative_intensity": null, "raman_active": true, "kinetic_energy": "Ag 68%, Sr 16%"}, {"frequency_cm-1": 67, "symmetry": "Au (∥ b)", "relative_intensity": 0, "raman_active": false, "kinetic_energy": "Ag 58%, Sr 22%, S 17%"}, {"frequency_cm-1": 69, "symmetry": "Ag", "relative_intensity": null, "raman_active": true, "kinetic_energy": "Sr 66%"}, {"frequency_cm-1": 83, "symmetry": "Bg", "relative_intensity": null, "raman_active": true, "kinetic_energy": "Sr 89%"}, {"frequency_cm-1": 95, "symmetry": "Bu (⊥ b)", "relative_intensity": 4, "raman_active": false, "kinetic_energy": "Ag 49%, S 24%, Sr 23%"}, {"frequency_cm-1": 105, "symmetry": "Ag", "relative_intensity": null, "raman_active": true, "kinetic_energy": "Sr 77%"}, {"frequency_cm-1": 109, "symmetry": "Bg", "relative_intensity": null, "raman_active": true, "kinetic_energy": "Ag 59%, Sc 23%, S 18%"}, {"frequency_cm-1": 115, "symmetry": "Bu (⊥ b)", "relative_intensity": 35, "raman_active": false, "kinetic_energy": "S 42%, Sr 36%"}, {"frequency_cm-1": 116, "symmetry": "Au (∥ b)", "relative_intensity": 1, "raman_active": false, "kinetic_energy": "Sr 48%, Sc 35%, S 17%"}, {"frequency_cm-1": 128, "symmetry": "Ag", "relative_intensity": null, "raman_active": true, "kinetic_energy": "Ag 84%"}, {"frequency_cm-1": 131, "symmetry": "Bg", "relative_intensity": null, "raman_active": true, "kinetic_energy": "Sc 42%, S 26%, Ag 24%"}, {"frequency_cm-1": 155, "symmetry": "Bu (⊥ b)", "relative_intensity": 51, "raman_active": false, "kinetic_energy": "Sr 47%, S 38%"}, {"frequency_cm-1": 159, "symmetry": "Ag", "relative_intensity": null, "raman_active": true, "kinetic_energy": "Sc 39%, S 39%, Sr 18%"}, {"frequency_cm-1": 168, "symmetry": "Au (∥ b)", "relative_intensity": 100, "raman_active": false, "kinetic_energy": "S 65%, Sc 33%", "motion": "stretches Sc–S"}, {"frequency_cm-1": 173, "symmetry": "Bu (⊥ b)", "relative_intensity": 58, "raman_active": false, "kinetic_energy": "S 62%, Sc 27%", "motion": "stretches Ag–S"}, {"frequency_cm-1": 177, "symmetry": "Bg", "relative_intensity": null, "raman_active": true, "kinetic_energy": "S 70%, Sc 28%", "motion": "stretches Sc–S"}, {"frequency_cm-1": 187, "symmetry": "Ag", "relative_intensity": null, "raman_active": true, "kinetic_energy": "S 70%, Sc 20%"}, {"frequency_cm-1": 193, "symmetry": "Ag", "relative_intensity": null, "raman_active": true, "kinetic_energy": "S 80%"}, {"frequency_cm-1": 215, "symmetry": "Au (∥ b)", "relative_intensity": 29, "raman_active": false, "kinetic_energy": "S 89%", "motion": "stretches Ag–S"}, {"frequency_cm-1": 216, "symmetry": "Bu (⊥ b)", "relative_intensity": 51, "raman_active": false, "kinetic_energy": "S 66%, Sc 23%", "motion": "stretches Ag–S and Sc–S"}, {"frequency_cm-1": 226, "symmetry": "Au (∥ b)", "relative_intensity": 65, "raman_active": false, "kinetic_energy": "S 84%", "motion": "stretches Sc–S"}, {"frequency_cm-1": 235, "symmetry": "Bg", "relative_intensity": null, "raman_active": true, "kinetic_energy": "S 89%", "motion": "stretches Sc–S and Ag–S"}, {"frequency_cm-1": 238, "symmetry": "Ag", "relative_intensity": null, "raman_active": true, "kinetic_energy": "S 91%", "motion": "stretches Ag–S"}, {"frequency_cm-1": 244, "symmetry": "Bg", "relative_intensity": null, "raman_active": true, "kinetic_energy": "S 88%", "motion": "stretches Ag–S"}, {"frequency_cm-1": 250, "symmetry": "Ag", "relative_intensity": null, "raman_active": true, "kinetic_energy": "S 68%, Sc 31%", "motion": "stretches Sc–S"}, {"frequency_cm-1": 253, "symmetry": "Bu (⊥ b)", "relative_intensity": 12, "raman_active": false, "kinetic_energy": "S 82%", "motion": "stretches Sc–S"}, {"frequency_cm-1": 267, "symmetry": "Bu (⊥ b)", "relative_intensity": 6, "raman_active": false, "kinetic_energy": "S 82%", "motion": "stretches Ag–S and Sc–S"}, {"frequency_cm-1": 274, "symmetry": "Ag", "relative_intensity": null, "raman_active": true, "kinetic_energy": "S 73%, Sc 23%"}, {"frequency_cm-1": 294, "symmetry": "Ag", "relative_intensity": null, "raman_active": true, "kinetic_energy": "S 50%, Sc 47%", "motion": "stretches Sc–S"}, {"frequency_cm-1": 299, "symmetry": "Bu (⊥ b)", "relative_intensity": 34, "raman_active": false, "kinetic_energy": "S 68%, Sc 31%", "motion": "stretches Sc–S"}, {"frequency_cm-1": 302, "symmetry": "Bu (⊥ b)", "relative_intensity": 38, "raman_active": false, "kinetic_energy": "S 67%, Sc 30%", "motion": "stretches Sc–S"}, {"frequency_cm-1": 306, "symmetry": "Ag", "relative_intensity": null, "raman_active": true, "kinetic_energy": "S 94%", "motion": "stretches Ag–S and Sc–S"}]}, "structure": {"cell": {"a": 7.842, "b": 3.927, "c": 8.855, "beta": 106.18}, "sites": [["Ag", "2e", 0.1014, 0.25, 0.091], ["Sr", "2e", 0.2164, 0.25, 0.7491], ["Sc", "2e", 0.6764, 0.25, 0.6573], ["S", "2e", 0.1045, 0.25, 0.3717], ["S", "2e", 0.5519, 0.25, 0.3556], ["S", "2e", 0.7226, 0.25, 0.9664]], "relaxed_in": "r²SCAN", "starting_structure": "a calculated one from the Alexandria database"}, "ground_state": {"method": "r²SCAN", "program": "dft", "energy_above_hull_meV_per_atom": 45, "magnetic_order": "none"}, "notes_on_the_results": {"notes": ["The Born charges, as means over directions and each element's atoms, are 0.63 for Ag, 2.84 for Sr, 3.65 for Sc and −2.37 for S. A line's dipole needn't follow from the mean Born charges, since their principal values run from 2.11 to 4.53 for Sc and from −3.06 to −1.67 for S."]}, "run_times": {"this_property": ["r²SCAN DFPT Γ-point phonons, permittivity and Born charges with their ground state (12 atoms, 80 k-points, further k-points of its own for the field's response): 98 s on 16 vCPUs (Intel Xeon)."]}}